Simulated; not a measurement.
{"material": "amorphous SiO₂/largely crystalline HfO₂ with an oxide layer of Sn, at 3.6×10¹⁴ cations/cm²", "family": "thinner and thicker dipole layers between amorphous silica and largely crystalline hafnia", "design": {"dopant": "Sn", "codopant": null, "share": 50, "cations": 4}, "added_cations_1e14_per_cm2": {"Sn": 3.63}, "method": "Learned potentials made this structure. NEP89 quenched the two films, and PET-MAD relaxed them, and then, with every mass set to 25 u, melted the middle of the stack at 5000 K, held it at 3200 K for 4.5 ps, cooled it to 1400 K in 9 ps and then to 100 K, and relaxed it. r²SCAN at 500 eV (PAW, Γ point, dipole correction) then relaxed it for up to 12 steps, towards 0.12 eV/Å. Atoms tagged 0 stayed where the potentials put them, and those tagged 2 moved as one body. The undoped stacks' and crystalline oxides' values were calculated beforehand in the DFT code, with the same PAW files. A threshold shift is the vacuum step of a blank, which is the same stack with a layer of HfO₂, less this stack's. The blank's layer has as many cations as this one. What HSE06 adds to the blank is taken from a blank with eight. No cell was tested for whether bonds still join the silica to the hafnia.", "check_against_measurements": "At this dose the method failed its check. With La, Al and Y, mean shifts from the blank were 0.165 V off, where predicting no shift gives 0.166, though the three came out in the measured order. From the stack with no layer, which wasn't the check's zero, they were 0.05 V off. The measured values were interpolated or scaled from other doses, and the other elements and quantities are unchecked at this one. No measured shift was compared for Sn.", "limits": "There is no silicon channel, gate metal or fixed charge, and the layer was put at the interface by hand. The potentials have no explicit long-range electrostatics. PET-MAD's energies favour large dipoles more than r²SCAN's do, so it probably exaggerates differences between layers. The slab's free faces can set its gap. The melt's height is fixed by an assumed volume for each oxide, which the added thickness mostly repeats.", "note": "This is one small glass. Its step scatters from glass to glass by 0.6 to 1.2 V, depending on the layer, so only the mean of many is a prediction. A state's shares are as the DFT code divides it among the atoms, and another division would give other shares.", "zero_of_the_shifts": "The blank only adds HfO₂ to HfO₂, which should shift nothing, yet its vacuum step lies 0.21 ± 0.05 V from that of the stack with no layer, for an unknown cause. So the zero of these shifts is unsure by about that much, and those from the blank were mostly more negative than the measured ones. This layer's mean shift is negative from the blank and positive from the stack with no layer, so the calculation doesn't show which way it moves a threshold.", "threshold_shift_of_all_cells_V": {"mean": -0.082, "standard_error": 0.066, "cells": 118, "mean_from_the_stack_with_no_layer": 0.111}, "r2SCAN": {"vacuum_step_hafnia_less_silica_eV": -2.017, "slab_gap_eV": 3.798, "highest_filled_state_shares": {"O": 0.94, "Si": 0.01, "Hf": 0.04, "Sn": 0.01}, "lowest_empty_state_shares": {"O": 0.56, "Si": 0.03, "Hf": 0.11, "Sn": 0.29}, "threshold_shift_V": 0.595, "largest_force_left_eV_per_angstrom": 0.117, "dopants": {"Sn": {"effective_coordination_number": 4.82, "oxygen_bond_angstrom": 2.003, "share_of_its_oxygens_on_Si": 0.44, "share_of_its_oxygens_on_Hf": 0.56}}, "Si_O_Si_bridges": 41, "oxygens_on_one_Si": 15, "O_O_bonds": 0}, "HSE06_on_that_structure": {"vacuum_step_hafnia_less_silica_eV": -2.137, "slab_gap_eV": 4.917}, "structure_from_the_learned_potentials": {"cell_angstrom": [10.5, 10.5, 28.0], "elements": "O Si Si Si O O O Si O O O O O O O Si O O Si Si O O Si O O Si O O Si O Si O Si O Si O O O Si O O O O O Si Si O O O Si O O O O Si O O Si O O O O O Si O Si O Si Si Si O O O O Hf O O O Hf Hf O Hf O Hf Hf O O Hf O O O O Hf O O O O Hf Hf O O O Hf O O Hf O O O O Hf O Hf Hf O O Hf Hf Hf O O O O O O O O O Hf O O Hf Hf Hf Hf O O O O Hf O O O O Sn O O Sn O O O O O Sn O Sn", "tags": "000101011001010100111011011100010111100000010000100101010111101011000101121212111112222212121112122222221121222112121211212212111121221211222111111111111111", "positions_angstrom": [[7.743, 0.365, 5.686], [9.655, 6.299, 8.305], [7.18, 1.645, 6.561], [8.412, 6.805, 11.12], [1.966, 5.513, 5.888], [3.065, 3.772, 9.979], [10.245, 7.582, 7.52], [2.155, 9.333, 10.467], [1.563, 0.256, 10.993], [6.762, 8.245, 5.492], [7.498, 1.3, 8.139], [9.594, 0.065, 10.251], [8.402, 5.485, 7.654], [3.533, 7.595, 18.922], [0.429, 5.288, 8.226], [10.353, 2.376, 18.693], [3.124, 0.401, 6.913], [3.268, 7.054, 7.65], [1.241, 7.981, 12.915], [3.815, 3.778, 11.451], [6.908, 6.547, 10.597], [9.973, 4.476, 5.935], [5.392, 6.393, 11.076], [5.069, 7.442, 12.263], [5.882, 6.712, 7.479], [2.232, 5.107, 13.722], [8.696, 8.351, 11.436], [7.088, 10.057, 10.246], [1.796, 0.036, 7.782], [5.55, 1.588, 6.362], [4.544, 6.226, 8.237], [1.279, 8.158, 11.263], [3.195, 3.532, 8.329], [9.369, 6.498, 9.86], [9.809, 2.634, 12.517], [9.25, 3.649, 18.363], [1.99, 4.271, 15.1], [1.057, 1.199, 8.677], [6.973, 10.341, 8.688], [4.412, 6.795, 5.352], [4.245, 4.676, 7.855], [9.366, 8.758, 5.5], [4.045, 2.17, 8.438], [4.701, 2.547, 12.075], [7.913, 9.271, 6.081], [8.308, 4.665, 6.257], [7.144, 5.593, 5.453], [2.264, 9.379, 8.828], [2.592, 4.192, 12.444], [2.872, 6.86, 6.073], [5.365, 10.351, 8.33], [4.499, 6.653, 9.77], [7.734, 9.245, 7.73], [3.672, 9.206, 10.992], [6.051, 6.814, 5.867], [10.406, 2.424, 10.963], [7.751, 3.126, 6.231], [8.417, 9.901, 11.167], [8.103, 0.018, 12.617], [2.742, 8.432, 13.356], [1.041, 6.346, 13.428], [1.903, 3.441, 7.317], [10.478, 3.974, 13.17], [0.908, 4.65, 6.794], [5.02, 4.903, 11.531], [4.078, 8.716, 12.467], [0.64, 10.018, 6.811], [0.274, 8.526, 6.32], [4.538, 0.976, 7.48], [0.392, 1.069, 10.208], [1.712, 7.989, 5.682], [0.862, 2.278, 17.262], [8.566, 5.962, 12.464], [2.322, 5.87, 20.826], [7.665, 4.218, 17.178], [10.295, 2.375, 20.62], [8.556, 4.232, 15.473], [2.323, 9.371, 20.829], [4.959, 2.43, 18.46], [4.945, 5.966, 18.487], [6.402, 1.215, 14.647], [10.3, 5.648, 18.561], [3.486, 2.213, 16.85], [3.789, 9.369, 22.227], [6.453, 0.626, 21.125], [7.568, 2.378, 20.827], [5.04, 5.876, 20.643], [6.453, 7.624, 21.125], [9.223, 1.062, 18.533], [5.084, 0.623, 22.599], [3.817, 6.368, 16.715], [7.899, 4.126, 22.644], [10.184, 9.594, 18.538], [6.223, 4.224, 18.982], [6.056, 7.646, 15.08], [7.566, 9.376, 20.83], [8.164, 2.838, 12.599], [3.788, 2.369, 22.227], [9.045, 2.375, 22.208], [10.338, 7.625, 22.574], [7.897, 0.628, 22.642], [10.294, 5.874, 20.62], [3.787, 5.87, 22.225], [5.04, 9.375, 20.644], [9.18, 6.864, 15.326], [2.361, 0.613, 17.452], [2.64, 7.619, 22.643], [1.247, 5.815, 17.203], [2.641, 4.12, 22.643], [5.084, 7.621, 22.6], [1.209, 0.62, 21.108], [6.615, 2.43, 17.181], [2.304, 7.679, 17.416], [1.208, 4.12, 21.105], [1.028, 9.439, 17.085], [2.64, 0.619, 22.648], [6.294, 2.68, 13.329], [9.045, 5.874, 22.207], [2.164, 3.875, 17.038], [8.572, 6.128, 17.818], [10.339, 4.121, 22.576], [0.664, 7.64, 18.917], [10.336, 0.624, 22.575], [5.084, 4.123, 22.601], [6.101, 9.803, 16.742], [5.041, 2.376, 20.644], [6.29, 0.565, 18.979], [8.505, 9.084, 17.675], [4.975, 9.412, 18.489], [3.773, 0.672, 18.842], [2.323, 2.368, 20.829], [7.766, 7.576, 16.412], [1.208, 7.621, 21.105], [9.044, 9.374, 22.208], [7.678, 0.639, 17.14], [7.567, 5.875, 20.828], [3.758, 4.196, 18.351], [6.123, 7.676, 18.877], [7.898, 7.624, 22.642], [6.453, 4.125, 21.126], [10.294, 9.374, 20.62], [6.308, 5.772, 16.801], [8.006, 9.171, 15.001], [0.997, 3.898, 19.019], [9.466, 5.372, 14.087], [1.036, 0.718, 19.058], [5.842, 4.241, 14.427], [6.13, 9.732, 14.661], [3.482, 9.384, 17.02], [3.51, 6.052, 13.97], [4.868, 9.88, 13.229], [0.143, 8.857, 13.672], [9.119, 0.837, 15.863], [9.434, 10.37, 14.143], [10.4, 1.373, 13.341], [5.061, 5.924, 15.102]]}, "structure_after_r2SCAN": {"cell_angstrom": [10.5, 10.5, 28.0], "elements": "O Si Si Si O O O Si O O O O O O O Si O O Si Si O O Si O O Si O O Si O Si O Si O Si O O O Si O O O O O Si Si O O O Si O O O O Si O O Si O O O O O Si O Si O Si Si Si O O O O Hf O O O Hf Hf O Hf O Hf Hf O O Hf O O O O Hf O O O O Hf Hf O O O Hf O O Hf O O O O Hf O Hf Hf O O Hf Hf Hf O O O O O O O O O Hf O O Hf Hf Hf Hf O O O O Hf O O O O Sn O O Sn O O O O O Sn O Sn", "tags": "000101011001010100111011011100010111100000010000100101010111101011000101121212111112222212121112122222221121222112121211212212111121221211222111111111111111", "positions_angstrom": [[7.743, 0.365, 5.686], [9.655, 6.299, 8.305], [7.18, 1.645, 6.561], [8.476, 6.902, 11.063], [1.966, 5.513, 5.888], [3.128, 3.812, 9.97], [10.245, 7.582, 7.52], [2.309, 9.46, 10.451], [1.683, 0.371, 10.973], [6.762, 8.245, 5.492], [7.498, 1.3, 8.139], [9.665, 0.225, 10.364], [8.402, 5.485, 7.654], [4.189, 7.88, 18.668], [0.429, 5.288, 8.226], [10.891, 2.696, 18.46], [3.124, 0.401, 6.913], [3.268, 7.054, 7.65], [1.549, 8.182, 12.904], [3.97, 3.885, 11.376], [7.0, 6.703, 10.452], [9.973, 4.476, 5.935], [5.511, 6.496, 10.983], [5.258, 7.584, 12.157], [5.882, 6.712, 7.479], [2.598, 5.352, 13.667], [8.845, 8.433, 11.353], [7.158, 10.114, 10.26], [1.796, 0.036, 7.782], [5.55, 1.588, 6.362], [4.544, 6.226, 8.237], [1.525, 8.257, 11.268], [3.195, 3.532, 8.329], [9.46, 6.49, 9.871], [9.96, 2.923, 12.213], [9.86, 3.972, 18.161], [2.313, 4.449, 14.966], [1.057, 1.199, 8.677], [6.973, 10.341, 8.688], [4.412, 6.795, 5.352], [4.245, 4.676, 7.855], [9.366, 8.758, 5.5], [4.045, 2.17, 8.438], [4.826, 2.652, 12.014], [7.913, 9.271, 6.081], [8.308, 4.665, 6.257], [7.144, 5.593, 5.453], [2.264, 9.379, 8.828], [2.82, 4.448, 12.369], [2.872, 6.86, 6.073], [5.365, 10.351, 8.33], [4.512, 6.711, 9.756], [7.734, 9.245, 7.73], [3.85, 9.408, 10.931], [6.051, 6.814, 5.867], [10.555, 2.65, 10.69], [7.751, 3.126, 6.231], [8.497, 9.973, 11.168], [8.232, -0.012, 12.695], [3.043, 8.659, 13.331], [1.362, 6.565, 13.432], [1.903, 3.441, 7.317], [10.62, 4.275, 12.795], [0.908, 4.65, 6.794], [5.238, 4.973, 11.424], [4.348, 8.921, 12.382], [0.64, 10.018, 6.811], [0.274, 8.526, 6.32], [4.538, 0.976, 7.48], [0.486, 1.172, 10.202], [1.712, 7.989, 5.682], [1.476, 2.549, 17.15], [8.529, 6.116, 12.451], [3.028, 6.155, 20.557], [8.242, 4.487, 16.982], [11.001, 2.66, 20.351], [9.089, 4.426, 15.27], [3.029, 9.656, 20.56], [5.612, 2.688, 18.186], [5.561, 6.236, 18.232], [6.72, 1.493, 14.433], [10.923, 5.981, 18.302], [4.076, 2.52, 16.611], [4.494, 9.654, 21.958], [7.159, 0.911, 20.856], [8.274, 2.663, 20.558], [5.746, 6.161, 20.374], [7.159, 7.909, 20.856], [9.893, 1.336, 18.323], [5.789, 0.908, 22.33], [4.411, 6.634, 16.489], [8.605, 4.411, 22.374], [10.856, 9.874, 18.281], [6.874, 4.508, 18.729], [6.614, 7.953, 14.826], [8.271, 9.661, 20.561], [8.32, 2.987, 12.286], [4.494, 2.654, 21.958], [9.751, 2.66, 21.938], [11.043, 7.91, 22.305], [8.603, 0.912, 22.373], [11.0, 6.159, 20.351], [4.493, 6.155, 21.956], [5.746, 9.66, 20.375], [9.452, 7.174, 15.089], [2.997, 0.872, 17.176], [3.346, 7.904, 22.374], [1.842, 6.135, 16.932], [3.346, 4.405, 22.374], [5.79, 7.906, 22.331], [1.914, 0.905, 20.839], [7.256, 2.67, 16.949], [2.916, 7.965, 17.165], [1.914, 4.404, 20.836], [1.616, 9.699, 16.756], [3.346, 0.904, 22.379], [6.512, 2.932, 13.124], [9.751, 6.158, 21.938], [2.77, 4.155, 16.878], [9.159, 6.41, 17.607], [11.045, 4.406, 22.307], [1.34, 7.936, 18.667], [11.042, 0.909, 22.306], [5.79, 4.408, 22.332], [6.602, 10.062, 16.526], [5.747, 2.661, 20.375], [6.96, 0.837, 18.732], [9.096, 9.375, 17.576], [5.575, 9.686, 18.241], [4.446, 0.958, 18.552], [3.029, 2.653, 20.56], [8.196, 7.88, 16.37], [1.914, 7.906, 20.836], [9.75, 9.659, 21.938], [8.285, 0.797, 16.879], [8.273, 6.16, 20.559], [4.408, 4.478, 18.134], [6.81, 7.942, 18.52], [8.604, 7.909, 22.373], [7.159, 4.41, 20.857], [10.999, 9.659, 20.351], [6.877, 6.035, 16.536], [8.502, 9.69, 15.158], [1.648, 4.289, 18.767], [9.785, 5.658, 13.888], [1.801, 0.807, 18.811], [6.21, 4.496, 14.257], [6.683, 10.004, 14.348], [4.077, 9.65, 16.778], [3.884, 6.268, 13.898], [5.217, 10.038, 13.11], [0.471, 9.113, 13.61], [9.777, 1.263, 15.689], [9.87, 10.694, 14.024], [10.592, 1.638, 12.979], [5.578, 6.252, 14.844]]}, "run_times": ["melt and quench of 2 cells with the learned potential PET-MAD, 64 runs (156 atoms): 2,024 to 5,084 s each on 4 vCPUs (AMD EPYC, Intel Xeon).", "r²SCAN relaxation, 128 runs (156 atoms): 91 to 918 s each on 16 vCPUs (AMD EPYC, Intel Xeon).", "HSE06 single point, 4 runs (156 atoms): 401 to 711 s each on 16 vCPUs (AMD EPYC, Intel Xeon)."]}